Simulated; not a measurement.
{"formula": "Mg2AuZn", "space_group": "P4/mmm", "property": "Mössbauer parameters", "of": {"nucleus": "197Au"}, "method": {"name": "r²SCAN", "program": "dft", "known_error": "Those of linear gold(I) were 11 to 38% too small, and those of square-planar gold(III) up to 1.9 mm/s off, most of all where the measured one is near zero."}, "notes": ["Spin–orbit coupling is left out, which can move the gradients at and beside Au. In our tests it moved some heavy elements' by next to nothing, and Bi's in Bi₂Se₃ by over half.", "The line was fitted to shifts from −1.47 to +2.45 mm/s, so one outside that range may be further off."], "caution": "The crystal's structure or ground state is in some doubt; see the notes after the results.", "structure": {"cell": {"a": 3.315, "c": 6.343}, "sites": [["Mg", "2g", 0, 0, 0.2458], ["Au", "1c", 0.5, 0.5, 0], ["Zn", "1d", 0.5, 0.5, 0.5]], "relaxed_in": "r²SCAN", "starting_structure": "a calculated one from the Alexandria database"}, "values": {"sites": {"Au": {"isomer_shift_mm_per_s": null, "quadrupole_splitting_mm_per_s": -0.35, "Vzz_1e21_V_per_m2": -3.31, "asymmetry": 0.08, "Vzz_axis": "along c"}}}, "ground_state": {"method": "r²SCAN", "program": "dft", "energy_above_hull_meV_per_atom": 57, "magnetic_order": "none"}, "notes_on_the_results": {"notes": ["The parameters are for atoms at rest. Velocities are for the γ ray of 77.3 keV. The splitting has the sign of eQVzz, for the ground level's tabulated quadrupole moment Q of +547 mb (Stone, IAEA, INDC(NDS)-0833, 2021).", "At Au the isomer shift comes out as +4.54 mm/s.", "At Au, a coarser mesh of k-points changes the quadrupole splitting by 0.02 mm/s.", "By Löwdin's projections in the DFT code, Au's d orbitals hold 9.83 electrons, and dxy + dx²−y² − (dxz + dyz)/2 − dz² is 0.00, with z along the axis of Vzz. These counts move charge from anions to cations, so they compare only between sites with like neighbours, and to about 0.03 electron. A positive imbalance makes Vzz more positive, but uneven p orbitals, which aren't counted, often outweigh it.", "The isomer shift is against a source in Pt, from the density at the nucleus by a straight line that is fitted to the measured shifts of 12 sites. It misses those by nearly a fifth of their range, so the shift isn't given as a value.", "The remaining notes are on the crystal's structure and ground state.", "The crystal's relaxation began in space group Pmmm with 4 atoms in the primitive cell, and ended within 0.03 Å of the higher symmetry of space group P4/mmm.", "Another structure of this formula, one built by analogy with a form of Mg₂CuZn, in space group Cmcm, lies 51 meV per atom below the crystal."]}, "run_times": {"this_property": ["r²SCAN single point with electric field gradients (4 atoms, 13,824 k-points): 2.5 min on 4 vCPUs (Intel Xeon).", "r²SCAN single point with electric field gradients on a coarser k-mesh as a check (4 atoms, 5,508 k-points): 37 s on 4 vCPUs (Intel Xeon).", "r²SCAN single point (4 atoms, 3,060 k-points): 64 s on 4 vCPUs (Intel Xeon).", "Together these used 17 vCPU-minutes."]}}